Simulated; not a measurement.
{"formula": "Pt9AgIn2", "space_group": "P4/mmm", "property": "electric field gradients and quadrupole couplings", "method": {"name": "r²SCAN", "program": "our DFT code", "known_error": "In our tests on 74 crystals, 83 quadrupole couplings of various elements lay typically 10% from the measured ones, and within 25% four times in five, though small ones can be far off."}, "notes": ["The gradients are for atoms at rest. Vzz is the tensor's principal value of largest size. A coupling is the size of eQVzz/h, for the isotope's tabulated quadrupole moment Q (Stone, IAEA, INDC(NDS)-0833, 2021). A site's number counts its element's sites in the structure's order. The gradients are calculated with harder PAW data than usual, which can change the gradients at elements other than Pt by about a tenth.", "Spin–orbit coupling is left out, which can move the gradients at and beside Pt and In. In our tests it moved some heavy elements' by next to nothing, and Bi's in Bi₂Se₃ by over half."], "caution": "Some of these results are doubtful; see the notes after them.", "values": {"sites": {"Ag": {"Vzz_1e21_V_per_m2": 0.36, "asymmetry": 0.0}, "In": {"Vzz_1e21_V_per_m2": -0.72, "asymmetry": 0.0, "isotope": "115In", "quadrupole_coupling_size_MHz": 13.4, "highest_NQR_line_MHz": 2.23}}}, "structure": {"cell": {"a": 4.011, "c": 11.938}, "sites": [["Pt", "1a", 0, 0, 0], ["Pt", "2e", 0, 0.5, 0.5], ["Pt", "2g", 0, 0, 0.3328], ["Pt", "4i", 0, 0.5, 0.1653], ["Ag", "1c", 0.5, 0.5, 0], ["In", "2h", 0.5, 0.5, 0.331]], "relaxed_in": "r²SCAN", "starting_structure": "a calculated one from the Alexandria database"}, "ground_state": {"method": "r²SCAN", "program": "our DFT code", "energy_above_hull_meV_per_atom": 31, "magnetic_order": "none"}, "notes_on_the_results": {"notes": ["At Pt1, a coarser mesh of k-points changes the gradient by 17%.", "By Löwdin's projections, Pt2's d orbitals hold 9.02 electrons, and dxy + dx²−y² − (dxz + dyz)/2 − dz² is +0.05, with z along the axis of Vzz; Pt3's d orbitals hold 9.03 electrons, and dxy + dx²−y² − (dxz + dyz)/2 − dz² is +0.06, with z along the axis of Vzz; Pt4's d orbitals hold 9.03 electrons, and dxy + dx²−y² − (dxz + dyz)/2 − dz² is +0.07, with z along the axis of Vzz. These counts move charge from anions to cations, so they compare only between sites with like neighbours, and to about 0.03 electron. A positive imbalance makes Vzz more positive, but uneven p orbitals, which aren't counted, often outweigh it.", "The gradient at Pt1, Pt2, Pt3 and Pt4 is what is left of large parts that cancel. In our repeats of gradients over 0.3 × 10²¹ V/m² that passed our other checks, our DFT code's and VASP's sizes differed by over a quarter at 3 of 36 sites of Pd and 12 of 55 of Pt.", "At Ag and In, a coarser mesh of k-points may change the gradient by up to a quarter, or by 0.04 × 10²¹ V/m² where it is small."]}, "run_times": {"this_property": ["Our DFT code, r²SCAN single point with electric field gradients (12 atoms, 968 k-points, 800 eV cutoff): 20 s on 16 vCPUs (AMD EPYC).", "Our DFT code, r²SCAN single point with electric field gradients (12 atoms, 432 k-points, 800 eV cutoff): 1.9 min on 4 vCPUs (Intel Xeon).", "Our DFT code, r²SCAN single point (12 atoms, 432 k-points): 56 s on 4 vCPUs (Intel Xeon).", "Together these used 16 vCPU-minutes."]}}